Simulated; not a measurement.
{"formula": "Y6Sc2Mg", "space_group": "P4_2/mnm", "property": "plasma frequency and Fermi velocity", "method": {"name": "r²SCAN", "program": "The DFT code and BoltzTraP2 26.3.1", "known_error": "In our tests on 28 metals, its plasma frequencies missed the measured ones by 13% in the median and were mostly too high, most of all in the magnets Fe and FeSn, at 1.7 and 2.6 times the measured."}, "notes": ["BoltzTraP2 interpolated the bands from 186 irreducible k-points. The sums over the Fermi surface are at 300 K, without spin–orbit coupling. The plasma frequency is Drude's, unscreened. All electrons are taken to have one mean free path λ, which isn't calculated. Correlations that make electrons heavier are left out.", "These are the figures of the magnetic order that is given, and can change much with that order.", "The remaining notes are on the crystal's structure and ground state.", "r²SCAN can give a metal moments that are too large, or that the real one lacks, and can choose the wrong order."], "caution": "The crystal's structure or ground state is in some doubt; see the notes after the results.", "structure": {"cell": {"a": 10.144, "c": 5.325}, "sites": [["Y", "4f", 0.37, 0.37, 0], ["Y", "8i", 0.0319, 0.3248, 0], ["Sc", "4g", 0.2931, 0.7069, 0], ["Mg", "2a", 0, 0, 0]], "relaxed_in": "r²SCAN", "starting_structure": "a calculated one from the Alexandria database"}, "values": {"plasma_frequency_eV": 1.6, "rms_fermi_velocity_1e5_m_per_s": 1.76, "resistivity_times_mean_free_path_1e-16_ohm_m2": 36.8, "lowest_plasma_frequency_eV": 1.13, "highest_plasma_frequency_eV": 2.27, "resistivity_times_mean_free_path_along_best_axis_1e-16_ohm_m2": 18.8, "resistivity_times_mean_free_path_along_worst_axis_1e-16_ohm_m2": 70.6, "spin_polarisation_of_current_percent": 2}, "ground_state": {"method": "r²SCAN", "program": "dft", "energy_above_hull_meV_per_atom": 74, "magnetic_order": "ferrimagnetic", "kind_of_order_is_decided_in_this_method": false}, "notes_on_the_results": {"notes": ["The plasma frequency is 1.13 eV in the ab plane and 2.27 along c, with a root mean square of 1.60.", "The resistivity times λ is 70.6 × 10⁻¹⁶ Ω m² in the ab plane and 18.8 along c, with a harmonic mean of 36.8.", "The mean plasma frequency is 1.15 eV for the majority spin and 1.12 eV for the minority spin, which add in squares. In these sums the two spins have 0.50 and 0.47 states per eV and atom, with root-mean-square velocities of 1.75 and 1.76 × 10⁵ m/s. With one relaxation time, the current's spin polarisation is 2%, in favour of the majority spin.", "The remaining notes are on the crystal's structure and ground state.", "The magnetic order is undecided, since the runs disagree on how the lowest states rank.", "In its magnetic order, a distortion strains the crystal by up to 1.9% and shifts atoms by up to 0.02 Å, which is averaged out in the structure that is given."]}, "run_times": {"this_property": ["r²SCAN single point with band energies, 5 runs (18 atoms, 160 k-points, spin-polarised): from 94 s (bands at 81 k-points) to 3.6 min (bands at 320 k-points) on 16 vCPUs (Intel Xeon), summing to 12 min.", "BoltzTraP2, band interpolation and Boltzmann transport, 3 runs (18 atoms, 28 bands): from 4 s (36 irreducible k-points) to 4 s (186 irreducible k-points) on 4 vCPUs (Intel Xeon), summing to 12 s.", "Together these used 3.2 vCPU-hours."]}}